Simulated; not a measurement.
{"formula": "CrNbMoO6", "space_group": "C2/c", "property": "band gap", "method": {"name": "HSE06, without phonons or spin–orbit coupling", "program": "dft", "known_error": "In our tests on 44 magnetic insulators of 3d metals, HSE06 missed the measured gap, mostly an edge of absorption, by 0.7 eV on average, and was usually too wide."}, "notes": ["The least direct gap is taken within one spin.", "An atomic sphere holds only a third to three quarters of a 4d or 5d ion's spin.", "Coordinates of k are in the reciprocal axes of the conventional cell.", "The remaining notes are on the crystal's structure and ground state.", "The gap in r²SCAN+U may be too narrow, but a U on Mo or W can also open a gap in a crystal that is really a metal.", "r²SCAN+U can choose the wrong magnetic order, or give one to a crystal that really has none.", "With a U, an order of the d orbitals can distort a crystal far more than it really does."], "caution": "Some of these results are doubtful; see the notes after them.", "structure": {"cell": {"a": 5.061, "b": 8.661, "c": 8.996, "beta": 91.12}, "sites": [["Cr", "4e", 0, 0.3322, 0.25], ["Nb", "4e", 0, 0.6622, 0.25], ["Mo", "4a", 0, 0, 0], ["O", "8f", 0.1603, 0.4975, 0.6308], ["O", "8f", 0.1623, 0.1644, 0.6323], ["O", "8f", 0.1636, 0.1686, 0.1294]], "relaxed_in": "r²SCAN+U (U = 1 eV on Cr and 2.7 eV on Mo)", "starting_structure": "a calculated one from the Alexandria database"}, "values": {"band_gap_eV": 1.1, "gap_type": "indirect, but nearly direct", "valence_top_at": "zone-boundary point k = (0, 1, 0)", "conduction_bottom_at": "Γ", "least_direct_gap_eV": 1.13, "least_direct_gap_at": "zone-boundary point k = (0, 1, 0)", "sizes_of_the_largest_moments_within_atomic_spheres_μB": {"Cr": 2.46, "Mo": 1.14}}, "ground_state": {"method": "r²SCAN+U", "program": "dft", "energy_above_hull_meV_per_atom": 68, "band_gap_eV": 0.79, "magnetic_order": "ferromagnetic"}, "notes_on_the_results": {"notes": ["Both edges belong to the majority spin.", "HSE06 can hold up moments and open a false gap in a compound of a 4d or 5d metal that is really a metal, as many ruthenates and molybdates are.", "The remaining notes are on the crystal's structure and ground state.", "The crystal's relaxation began in space group P-31c with 18 atoms in the primitive cell, and didn't keep that symmetry.", "The gap depends on the magnetic order: on the k-points of the final runs in r²SCAN+U, an order with opposed spins at +2.7 meV per Cr or Mo atom has a gap about 0.4 eV wider than the given order's."]}, "run_times": {"this_property": ["HSE06 single point with band energies, 2 runs (18 atoms, 32 k-points, bands at 5 k-points, spin-polarised): 40 to 43 s each on 16 vCPUs (AMD EPYC).", "PBEsol+U single point, 2 runs (18 atoms, 18 k-points, spin-polarised): 8 s each on 4 vCPUs (AMD EPYC).", "PBEsol+U search for the lowest filling of the orbitals (18 atoms, 18 k-points, spin-polarised, light settings): 79 s on 4 vCPUs (AMD EPYC).", "Together these used 28 vCPU-minutes."]}}